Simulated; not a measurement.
{"formula": "Bi5Al3Br12", "space_group": "R-3c", "property": "effective masses", "method": {"name": "r²SCAN+rVV10 without spin–orbit coupling or phonons, as the bare bands' conductivity masses, averaged over each edge's carriers at 300 K", "program": "The DFT code and BoltzTraP2 26.3.1"}, "notes": ["A carrier's mass is the harmonic mean over directions.", "The distance to the next band is the least at one k-point, among the states within 0.1 eV of the edge.", "Spin–orbit coupling on its heavy atoms can change the masses markedly.", "Coordinates of k are in the reciprocal axes of the conventional cell.", "The remaining notes are on the crystal's structure and ground state.", "Without spin–orbit coupling, the gap in r²SCAN+rVV10 of a compound of Pb, Bi or Po can be far wider than the real one, as it is in PbTe and Bi₂Te₃.", "With spin–orbit coupling a gap in r²SCAN+rVV10 is usually too narrow, so it needn't be nearer the real one than the gap without."], "caution": "Some of these results are doubtful; see the notes after them.", "structure": {"cell": {"a": 12.253, "c": 30.923}, "sites": [["Bi", "12c", 0, 0, 0.173], ["Bi", "18e", 0.1536, 0, 0.25], ["Al", "18e", 0.5204, 0, 0.25], ["Br", "36f", 0.0097, 0.4178, 0.189], ["Br", "36f", 0.0541, 0.2153, 0.4066]], "relaxed_in": "r²SCAN+rVV10", "starting_structure": "a calculated one from the Materials Project"}, "values": {"electron_mass_mₑ": 3.9, "electron_masses_by_direction_mₑ": {"in the ab plane": 3.7, "along c": 4.3}, "electron_density_of_states_mass_mₑ": 6.8, "effective_density_of_conduction_states_at_300_K_per_cm3": 4.4e+20, "conduction_bottom_at": "zone-boundary point k = (0, 0.5, 1)", "distance_to_the_next_conduction_band_eV": 0.0, "hole_mass_mₑ": 5.6, "hole_masses_by_direction_mₑ": {"in the ab plane": 6.9, "along c": 4.0}, "hole_density_of_states_mass_mₑ": 11, "effective_density_of_valence_states_at_300_K_per_cm3": 8.9e+20, "valence_top_at": "near k = (0.31, 0, 0.08)", "distance_to_the_next_valence_band_eV": 0.0}, "ground_state": {"method": "r²SCAN+rVV10", "program": "dft", "energy_above_hull_meV_per_atom": 14, "magnetic_order": "none"}, "notes_on_the_results": {"notes": ["The valence band comes within 0.02 eV of its top at the zone-boundary point k = (0, 0.5, 1) too.", "The remaining notes are on the crystal's structure and ground state.", "The ground state's band edges weren't searched for again with spin–orbit coupling, so its gap with that may be too wide."], "on_the_method": {"known_error": "We have no test on bands as narrow as its electrons' and holes', whose masses depend strongly on the functional, and whose real carriers often hop as small polarons."}}, "run_times": {"this_property": ["r²SCAN+rVV10 single point with band energies, 6 runs (40 atoms, 2×2×2 k-mesh): from 9 s (bands at 1 k-point) to 2.7 min (bands at 320 k-points) on 16 vCPUs (AMD EPYC), summing to 7.5 min.", "BoltzTraP2, band interpolation and Boltzmann transport (40 atoms, 14 bands, 206 irreducible k-points): 4 s on 4 vCPUs (AMD EPYC).", "Together these used 2.0 vCPU-hours."]}}